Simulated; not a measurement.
{"formula": "FeInO3", "space_group": "P6_3/mmc", "property": "magnetic ordering temperature, exchange couplings and magnons", "method": {"name": "r²SCAN linear response, with a classical Monte Carlo", "program": "The DFT code and UppASD 6.0.2", "known_error": "On insulators it came within a fifth of the measured ordering temperature for 10 of 16 in our first test, but within a quarter for only 3 of 11 in a second, where it gave 0.5 to 5 times the measured one."}, "notes": ["These values belong to the calculated collinear order, which may well not be the real one, and another order would have others.", "The spins are turned slightly, with all the electrons free to relax, and the energy is mapped on E = −Σ J e·e over pairs of unit vectors, so a positive J favours parallel spins.", "The response is on a k-mesh of 75 points, with 412 empty bands and a smearing of 0.05 eV.", "The response leaves out the U with which the crystal was relaxed.", "The model leaves out anisotropy, which can hold a collinear order against a small gain.", "The Curie–Weiss temperature is much rougher than an ordering temperature, and can have the wrong sign where couplings compete.", "A coupling's neighbours are the number of such pairs that an atom of its first site has, on average.", "With the same couplings, quantum spins S would have mean-field and Curie–Weiss temperatures (S + 1)/S times as large as these classical ones.", "For Cr, Mn, Fe and Ni, r²SCAN's couplings are about 1.1 to 1.7 times too strong (judging by Alaei et al., arXiv:2504.15764). Classical spins order too low, which partly hides that in the temperature.", "The remaining notes are on the crystal's structure and ground state.", "In our tests on oxides, the gap in r²SCAN with a U missed measured ones by 0.5 eV on average, and was about as often too wide as too narrow.", "r²SCAN+U can choose the wrong magnetic order, or give one to a crystal that really has none."], "caution": "Some of these results are doubtful; see the notes after them.", "structure": {"cell": {"a": 3.342, "c": 12.221}, "sites": [["Fe", "2c", "1/3", "2/3", 0.25], ["In", "2a", 0, 0, 0], ["O", "2b", 0, 0, 0.25], ["O", "4f", "1/3", "2/3", 0.0856]], "relaxed_in": "r²SCAN+U (U = 2.5 eV on Fe)", "starting_structure": "a measured one from the Crystallography Open Database"}, "values": {"neel_temperature_K": null, "mean_field_temperature_K": null, "curie_weiss_temperature_K": -1140, "model_keeps_the_order": false, "magnon_bandwidth_meV": null, "mean_spins_with_what_they_induce_μB": {"Fe": 4.72}, "chief_couplings": [{"pair": "Fe–Fe", "distance_Å": 3.34, "neighbours": 6, "spins": "67% opposed", "J_meV": {"from": -53.1, "to": -36.8}}, {"pair": "Fe–Fe", "distance_Å": 5.79, "neighbours": 2, "spins": "opposed", "J_meV": -1.9}, {"pair": "Fe–Fe", "distance_Å": 5.79, "neighbours": 2, "spins": "parallel", "J_meV": -1.4}, {"pair": "Fe–Fe", "distance_Å": 5.79, "neighbours": 2, "spins": "parallel", "J_meV": 1.1}, {"pair": "Fe–Fe", "distance_Å": 6.41, "neighbours": 6, "spins": "67% opposed", "J_meV": -1.3}]}, "ground_state": {"method": "r²SCAN+U", "program": "dft", "energy_above_hull_meV_per_atom": 12, "magnetic_order": "antiferromagnetic"}, "notes_on_the_results": {"notes": ["In this calculation it is an insulator.", "All of one atom's couplings add up to: Fe +137 meV. In such a sum each counts as positive where it favours this order. The model fades them out between 7 and 14 Å, and each sum is of the faded ones, though the chief couplings are given whole. Pairs that the crystal's symmetry relates have different couplings in this order, which no Heisenberg model would give. The couplings are therefore averaged for all but the magnons, and then add up to: Fe +94.4 meV. In the model, parallel spins lie 194 meV per spin above this order, with the structure held.", "Cooled in UppASD, the model ends in a spiral or canted state, 21 meV per spin below this order. That gain is 30.8% of the cooled state's energy. In that state the Fe–Fe pairs at 3.34 Å that are parallel in this order have a mean cosine of −0.50, and the Fe–Fe pairs at 3.34 Å that are opposed in this order have a mean cosine of −0.50.", "In a classical Monte Carlo (UppASD) the cooled state orders at 172 K, against 527 K in mean field. Since that state isn't the collinear order that was calculated, neither of its temperatures is given as a value. Couplings from small turns may not hold so far from the calculated order, so they suggest only that turning some spins would lower it. In two directions or three the order has next to no stiffness against a slow twist, since its couplings are weak there, or cancel. The Monte Carlo's figure then rests on what little holds the order together, and on the shape of the sample that was simulated, so it isn't given as a value. Whether and where the real crystal orders would also depend on quantum fluctuations and on the anisotropy, which is left out.", "The remaining notes are on the crystal's structure and ground state.", "A non-collinear magnetic order, of which none was calculated, is likely to be lower.", "In its magnetic order, a distortion shifts atoms by up to 0.02 Å, which is averaged out in the structure that is given."]}, "run_times": {"this_property": ["r²SCAN single point (40 atoms, 36 k-points, spin-polarised, light settings): 16 s on 16 vCPUs (AMD EPYC).", "r²SCAN single point with exchange couplings (40 atoms, 75 k-points, spin-polarised): 17 min on 16 vCPUs (AMD EPYC).", "UppASD, classical Heisenberg Monte Carlo temperature scan with the model's ground state (8 spins and 776 couplings per cell, supercells of some thousands of spins): 2.1 min on 16 vCPUs (AMD EPYC).", "Together these used 5.2 vCPU-hours."]}}